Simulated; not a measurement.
{"material": "amorphous P₀.₅Si₀.₅O₁.₃₇N₀.₅₉ on GaN", "family": "amorphous insulators on GaN and silicon carbide", "design": {"channel": "GaN", "host": "P", "guest": "Si", "share": 0.5, "nitrogen": 0.3}, "what": "band alignment of amorphous P₀.₅Si₀.₅O₁.₃₇N₀.₅₉ on GaN(0001)", "method": "The line-up is the mean of 10 stacks in r²SCAN, and the insulator's edges are the median of 5 vibrating cells in dielectric-dependent PBE0. All were quenched with the learned potential PET-MAD. The channel's edges are HSE06's, with spin–orbit coupling. The code is our DFT code, but for the channel's lattice and spin–orbit shift and the permittivity, which are VASP's. The interfaces are abrupt, with no interlayer. A stack has a gap if r²SCAN gives it over 0.3 eV at its one k-point. The others are averaged in, and the barriers are unsound if they are the majority. The optical permittivity is from r²SCAN in VASP.", "check_against_measurements": {"summary": "Barriers for holes were compared with 18 photoemission values from three groups, mostly of simple oxides on GaN. A change of insulator within one group's values was 0.63 eV off, against 1.03 eV for predicting no change, but among the metal oxides alone it was hardly better than predicting no change. Barriers for electrons failed the same check (1.6 eV off, no better than no change), and oxynitrides, the interface's own dipole and the other properties are unchecked.", "properties": {"barrier for holes": {"bar": "missed, with an error in a change of 0.63 eV, where 0.5 was allowed and predicting no change gives 1.03", "least_change_taken_as_resolved": "0.65 eV"}}, "failed": {"barrier for electrons": "an error in a change of 1.63 eV, against a bar of 0.50 and 1.60 for predicting no change"}}, "known_limit": "Against 12 measured cases on GaN and SiC, ten of this method's conduction edges were within about 0.8 eV, as often high as low. MgO's was about 3 eV too low, and that of an oxide of Al and Ti 1.5 eV too high. So a change in the barrier for electrons between insulators was no better than predicting none.", "caveats": ["By our own rule, a cell is partly crystallised if its cations' strongest Bragg peak is over half a perfect crystal's. Glassy ones have 0.15 to 0.4 of it, and some lie between.", "The hybrid's gaps of these glasses can miss those of real films by about 2 eV either way. Silica's is 9.9 eV against a measured 8.9 (Afanas'ev and Stesmans, 2000), and MgO's barriers on GaN are 2.3 eV for holes and 0.1 for electrons, against a measured 1.2 and 2.8 (Supardan and colleagues, 2019)."], "against_photoemission": "This very pair wasn't compared. In the check's SiO₂ on GaN, the barrier for holes is within 0.1 eV of the median of 2 series of measurements (whose values span 1.2 eV). Nitrogen moves the valence edge, and this design may miss by another amount.", "percent_of_stacks_with_a_gap": 20.0, "channel_gap_ev": 3.154, "values": {"electron_barrier_ev": null, "hole_barrier_ev": null, "insulator_gap_ev": 7.1, "density_g_cm3": 2.231, "optical_permittivity": 2.463}, "standard_errors_of_sampling": {"electron_barrier_ev": 0.233, "hole_barrier_ev": 0.338, "insulator_gap_ev": 0.423, "density_g_cm3": 0.06, "optical_permittivity": 0.038}, "partly_crystallised_but_counted_with_the_rest": {"stacks": "0 of 10", "cells_of_the_glass": "0 of 5"}, "definitions": "The barrier for holes is the channel's valence edge less the insulator's, and that for electrons is the insulator's conduction edge less the channel's. By our own rule, the glass's valence edge passes over one filled level for every 20 anions, which in oxides usually puts it 0.2 to 0.7 eV under the highest, and with nitrogen can put it further. Its conduction edge passes over up to as many empty levels that are spread over fewer than ten atoms.", "notes_on_the_results": {"why_null": "Most of this design's stacks have no gap, so charge can cross their interfaces and pin the line-up. The mean barriers are left null, as are those of each stack with no gap."}, "run_times": ["r²SCAN and HSE06 on the channel's crystal in our DFT code (4 atoms): 11 s on 16 vCPUs (Intel Xeon).", "melt, quench and vibrations of the glass with PET-MAD, 6 runs (118 atoms): 1,378 to 2,872 s each on 4 vCPUs (AMD EPYC, Intel Xeon).", "r²SCAN relaxation of the glass in our DFT code, 5 runs (118 atoms): 249 to 3,296 s each on 16 vCPUs (Intel Xeon).", "levels of the glass in our DFT code, once with HSE06 and twice with dielectric-dependent PBE0, 5 runs (118 atoms): 300 to 547 s each on 16 vCPUs (Intel Xeon).", "r²SCAN relaxation of the glass in our DFT code, with no result: 556 s on 16 vCPUs (Intel Xeon).", "melt and quench of the insulator on the channel with PET-MAD, 10 runs (300 atoms): 819 to 1,888 s each on 16 vCPUs (AMD EPYC, Intel Xeon).", "r²SCAN relaxation of the stack in our DFT code, 10 runs (390 atoms): 415 to 1,320 s each on 16 vCPUs (Intel Xeon)."]}